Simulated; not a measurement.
{"material": "amorphous Ga₉₁In₉ oxide", "family": "amorphous oxide semiconductors", "design": {"base": "Ga", "second": "In", "second_percent": 9, "third": null, "third_percent": 0, "fourth": null, "fourth_percent": 0}, "nominal_atomic_percent": {"Ga": 36.4, "In": 3.6, "O": 60.0}, "method": "One cell of this glass, which learned potentials quenched from the melt and DFT then relaxed. One cell's values scatter about the glass's. Springs kept the hot anions from pairing. So fast a quench leaves more disorder than a real glass has, and the composition may really crystallise or unmix. VASP then calculated the cells in r²SCAN+rVV10 at one k-point, without spin. A cell counts as relaxed if no force is over 0.15 eV/Å. A learned potential proposes how the ions follow a strain or a field, and directions in which it slides are pinned. That can leave one cell's modulus a fifth too high. The moduli are Voigt's averages, an upper bound. Neighbours are counted within 1.32 times the cation's usual distance to its three nearest anions, and their means are over the cations. The mean bond length averages each kind of bond's median. The formation energy is from the elements' crystals and molecules, whose runs had their own cutoff and k-meshes, with no correction. The electrons' responses are plain r²SCAN's. The spectrum is of independent electrons on a finer mesh, with the empty bands raised by HSE06's shift. Tauc's line is fitted where α is 30,000 to 200,000 per cm, and no gap is given where it ends well below the cells' lowest transitions. The index is at 633 nm, from ε∞ in a finite field, with that spectrum's dispersion.", "check_against_measurements": {"summary": "Against measurements on dense films and bulk glasses of oxides and oxynitrides, this method's mean error, and its root-mean-square error in a change, were: density 1% low and 5% (45 cases); Young's modulus 18% low and 21% (29 cases); index 1% high and 3% (34 cases); dielectric constant κ 3% low and 37% (76 cases); Tauc gap 13% low and 23% (31 cases, and 1 with no value). Over amorphous materials of all sorts, they were 1% high and 2% for 50 bond lengths, and 1% high and 13% for 53 coordination numbers. No formation energy or thermal conductivity was compared.", "properties": {"density": {"bar": "met", "least_change_taken_as_resolved": "12%"}, "Young's modulus": {"bar": "missed, with an error in a change of 21% (23% among films), against a bar of 11% and 64% for predicting no change", "least_change_taken_as_resolved": "26%"}, "refractive index": {"bar": "missed, with an error in a change of 4.1% among films, against a bar of 3.5% and 19% for predicting no change", "least_change_taken_as_resolved": "7%"}, "dielectric constant κ": {"bar": "missed, with an error in a change of 37% (45% among films), against a bar of 15% and 90% for predicting no change", "least_change_taken_as_resolved": "57%"}, "mean bond length": {"bar": "missed, with an error in a change of 2.7% among films, against a bar of 2% and 22% for predicting no change", "least_change_taken_as_resolved": "4%"}, "mean coordination number": {"bar": "missed, with an error in a change of 13% (15% among films), against a bar of 10% and 69% for predicting no change", "least_change_taken_as_resolved": "17%"}}}, "atoms_in_the_cell": {"Ga": 37, "In": 3, "O": 60}, "density_g_per_cm3": 5.448, "youngs_modulus_gpa": 135.532, "mean_coordination": 4.825, "mean_bond_length_angstrom": 1.925, "formation_energy_ev_per_atom": -1.994, "static_dielectric_constant": 11.764, "refractive_index": 1.915, "bulk_modulus_gpa": 121.966, "shear_modulus_gpa": 51.541, "electronic_dielectric_constant": 3.554, "hse06_gap_between_levels_at_gamma_ev": 3.446, "failures": [], "structure_from_the_learned_potential": {"cubic_cell_side_angstrom": 10.609, "positions_angstrom": {"Ga": [[9.57, 3.254, 3.961], [4.535, 8.251, 6.517], [2.341, 6.337, 5.464], [3.702, 6.377, 8.592], [10.378, 6.117, 3.846], [4.731, 3.526, 9.219], [6.471, 9.114, 1.883], [7.099, 3.709, 5.7], [0.8, 7.047, 9.357], [7.801, 4.035, 8.769], [7.145, 0.882, 4.119], [4.919, 2.079, 5.525], [10.341, 7.132, 6.767], [0.818, 0.917, 7.574], [4.218, 8.403, 3.513], [2.573, 0.072, 5.281], [4.121, 0.965, 2.411], [9.562, 0.109, 5.273], [3.722, 8.519, 0.59], [4.63, 4.153, 1.637], [9.518, 7.402, 1.067], [1.95, 6.162, 1.954], [5.976, 9.007, 9.254], [10.518, 4.064, 7.131], [7.506, 7.985, 4.901], [2.162, 3.587, 4.139], [7.665, 5.398, 2.881], [2.176, 3.007, 0.469], [8.924, 10.509, 1.423], [1.054, 10.149, 0.167], [6.469, 6.258, 10.469], [4.763, 5.118, 4.217], [9.781, 2.131, 9.84], [1.19, 0.923, 3.016], [9.684, 4.52, 0.724], [7.232, 6.739, 7.603], [2.926, 3.267, 7.013]], "In": [[3.844, 0.506, 8.761], [9.342, 9.586, 8.77], [6.71, 1.672, 0.216]], "O": [[0.457, 0.716, 9.418], [2.617, 7.125, 9.913], [9.356, 3.109, 8.269], [7.799, 5.839, 9.223], [10.395, 6.063, 10.585], [4.651, 9.738, 1.94], [7.626, 8.504, 8.748], [0.715, 2.634, 3.54], [5.489, 6.874, 8.75], [2.389, 4.517, 5.77], [9.75, 0.283, 7.11], [8.294, 8.787, 1.405], [3.6, 4.587, 8.253], [5.291, 4.801, 0.001], [5.665, 8.026, 0.371], [5.789, 5.329, 2.688], [0.691, 0.056, 4.76], [6.136, 8.235, 3.476], [8.971, 1.47, 4.092], [1.553, 5.36, 3.581], [6.83, 1.863, 5.794], [9.621, 4.636, 2.58], [3.344, 2.387, 9.768], [5.251, 4.017, 5.575], [3.187, 7.573, 2.069], [2.987, 2.027, 5.245], [5.141, 2.335, 1.424], [3.848, 9.255, 5.15], [7.956, 6.118, 1.156], [0.291, 7.138, 2.293], [2.797, 9.894, 10.375], [1.187, 2.723, 7.414], [0.279, 8.307, 8.063], [0.68, 7.14, 5.215], [7.548, 4.811, 7.034], [8.005, 9.819, 4.789], [3.894, 6.702, 4.485], [4.367, 2.129, 7.396], [10.062, 4.395, 5.377], [2.754, 4.704, 1.028], [0.106, 0.158, 1.681], [2.75, 0.002, 3.392], [5.628, 0.086, 9.974], [8.609, 7.482, 6.484], [4.744, 9.379, 7.943], [10.519, 8.688, 10.507], [2.443, 1.658, 1.668], [0.39, 5.724, 7.824], [6.157, 7.441, 6.143], [2.347, 0.059, 7.18], [7.272, 0.406, 2.124], [3.792, 3.812, 3.307], [8.409, 3.303, 0.096], [0.369, 3.206, 0.184], [8.527, 6.717, 3.906], [5.287, 1.072, 3.949], [3.114, 7.135, 7.004], [6.414, 2.838, 9.055], [8.634, 0.62, 10.283], [7.707, 3.851, 3.976]]}}, "structure_relaxed_by_dft": {"cubic_cell_side_angstrom": 10.579, "positions_angstrom": {"Ga": [[9.537, 3.237, 3.936], [4.527, 8.214, 6.499], [2.329, 6.328, 5.447], [3.71, 6.346, 8.563], [10.339, 6.099, 3.858], [4.719, 3.494, 9.193], [6.444, 9.086, 1.87], [7.082, 3.687, 5.685], [0.816, 7.065, 9.334], [7.779, 4.02, 8.738], [7.114, 0.875, 4.092], [4.905, 2.058, 5.512], [10.322, 7.16, 6.752], [0.81, 0.911, 7.544], [4.176, 8.417, 3.492], [2.567, 0.061, 5.279], [4.104, 0.954, 2.383], [9.516, 0.103, 5.261], [3.707, 8.459, 0.561], [4.607, 4.152, 1.633], [9.5, 7.388, 1.067], [1.913, 6.154, 1.933], [5.984, 8.996, 9.237], [10.498, 4.078, 7.109], [7.462, 7.962, 4.875], [2.15, 3.581, 4.131], [7.64, 5.378, 2.868], [2.161, 2.996, 0.466], [8.892, 10.485, 1.436], [1.067, 10.139, 0.182], [6.467, 6.236, 10.427], [4.755, 5.12, 4.218], [9.751, 2.124, 9.813], [1.185, 0.898, 3.026], [9.638, 4.521, 0.72], [7.228, 6.717, 7.576], [2.921, 3.245, 6.992]], "In": [[3.831, 0.485, 8.742], [9.321, 9.576, 8.757], [6.697, 1.68, 0.223]], "O": [[0.462, 0.715, 9.394], [2.646, 7.118, 9.896], [9.335, 3.1, 8.241], [7.829, 5.822, 9.201], [10.431, 6.043, 0.004], [4.632, 9.71, 1.916], [7.631, 8.467, 8.748], [0.711, 2.617, 3.534], [5.502, 6.825, 8.705], [2.359, 4.512, 5.77], [9.693, 0.302, 7.096], [8.263, 8.762, 1.396], [3.586, 4.562, 8.229], [5.29, 4.778, 10.569], [5.65, 7.986, 0.364], [5.767, 5.338, 2.671], [0.685, 0.039, 4.766], [6.103, 8.209, 3.463], [8.952, 1.449, 4.041], [1.542, 5.343, 3.565], [6.827, 1.839, 5.78], [9.593, 4.624, 2.581], [3.319, 2.361, 9.732], [5.23, 4.003, 5.577], [3.151, 7.559, 2.063], [2.966, 2.017, 5.232], [5.116, 2.333, 1.409], [3.866, 9.254, 5.153], [7.957, 6.088, 1.14], [0.276, 7.148, 2.319], [2.801, 9.862, 10.331], [1.18, 2.717, 7.4], [0.313, 8.342, 8.033], [0.68, 7.153, 5.195], [7.536, 4.808, 7.006], [7.962, 9.789, 4.762], [3.876, 6.705, 4.474], [4.365, 2.098, 7.38], [10.018, 4.396, 5.351], [2.747, 4.695, 1.017], [0.1, 0.159, 1.689], [2.746, 10.538, 3.381], [5.621, 0.093, 9.964], [8.588, 7.499, 6.463], [4.751, 9.346, 7.923], [10.51, 8.657, 10.483], [2.422, 1.626, 1.653], [0.391, 5.74, 7.813], [6.133, 7.38, 6.111], [2.342, 0.04, 7.175], [7.233, 0.417, 2.114], [3.788, 3.798, 3.308], [8.362, 3.285, 0.11], [0.355, 3.197, 0.2], [8.487, 6.693, 3.902], [5.258, 1.067, 3.931], [3.087, 7.122, 6.999], [6.403, 2.808, 9.006], [8.607, 0.612, 10.255], [7.659, 3.811, 3.943]]}}, "run_times": ["melt and quench on the learned potential PET-MAD-S 1.6 (with VASP's single points, to correct its pressure), 6 runs (100 atoms): 2,172 to 3,222 s each on 16 vCPUs (AMD EPYC, Intel Xeon).", "r²SCAN+rVV10 relaxation in VASP, 6 runs (100 atoms): 636 to 1,522 s each on 16 vCPUs (AMD EPYC, Intel Xeon).", "r²SCAN response to a field in VASP, 4 runs (100 atoms): 1,965 to 2,255 s each on 16 vCPUs (AMD EPYC, Intel Xeon).", "r²SCAN+rVV10 force constants in VASP, 4 runs (100 atoms): 1,498 to 2,536 s each on 16 vCPUs (AMD EPYC).", "r²SCAN+rVV10 elastic constants in VASP, 6 runs (100 atoms): 1,906 to 3,358 s each on 16 vCPUs (AMD EPYC, Intel Xeon).", "HSE06 levels in VASP, 4 runs (100 atoms): 310 to 449 s each on 16 vCPUs (AMD EPYC, Intel Xeon).", "r²SCAN optical spectrum in VASP, 4 runs (100 atoms): 1,404 to 2,207 s each on 16 vCPUs (AMD EPYC, Intel Xeon)."]}